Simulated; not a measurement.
{"formula": "ScMnNi4", "space_group": "F-43m", "property": "relaxed structure and formation energy", "method": {"name": "r²SCAN", "program": "dft", "known_error": "On magnetic metals in our tests, it missed measured formation enthalpies by 0.08 eV per atom and volumes by 2% on average. Its competing phases and elements may have used any of our builds. Put on one zero, their energies agreed within 0.13 meV per atom in nine of ten, but about one magnetic run in fifty ended in another state."}, "notes": ["A learned potential took the relaxation's first steps, and DFT finished it. No distortion of lower symmetry was looked for, except any that an order of spins or orbitals brings, so the crystal may be unstable against one.", "The hull is built from a list of measured and predicted phases of these elements, in the same method. Most of those were relaxed by a learned potential and then loosely by DFT, which in a few left the potential's cell as it was.", "In our tests the cohesive energies of 22 transition metals missed by 0.4 eV per atom on average, and a compound carries its elements' errors in proportion.", "The states at the Fermi level are averaged over about 0.1 eV.", "The formation energy is relative to hcp Sc (ferromagnetic in r²SCAN, unlike the real metal; the moments lower that metal by about 40 meV per Sc atom), antiferromagnetic δ-Mn (lower in r²SCAN than its usual form) and ferromagnetic fcc Ni.", "Our list of phases has no other structure of this formula, so none was compared.", "r²SCAN can give a metal moments that are too large, or that the real one lacks, and can choose the wrong order."], "structure": {"cell": {"a": 6.727}, "sites": [["Sc", "4a", 0, 0, 0], ["Mn", "4c", 0.25, 0.25, 0.25], ["Ni", "16e", 0.6244, 0.6244, 0.6244]], "relaxed_in": "r²SCAN", "before_relaxation": {"source": "a calculated one from the Alexandria database", "space_group": "F-43m", "cell": {"a": 6.781}, "sites": [["Sc", "4a", 0, 0, 0], ["Mn", "4c", 0.25, 0.25, 0.25], ["Ni", "16e", 0.6245, 0.6245, 0.6245]]}}, "values": {"formation_energy_eV_per_atom": -0.378, "energy_above_hull_meV_per_atom": 0, "cohesive_energy_eV_per_atom": 4.69, "band_gap_eV": 0.0, "states_at_fermi_level_per_eV_per_atom": 0.84, "unenhanced_sommerfeld_coefficient_mJ_per_K2_per_mol_of_atoms": 1.97, "density_g_per_cm3": 7.3, "volume_Å3_per_atom": 12.68, "magnetic_order": "ferromagnetic", "kind_of_order_is_decided_in_this_method": true, "net_moment_μB_per_formula_unit": 5.62, "dimensions_of_bonding": 3, "is_polar": false, "nearest_neighbours_Å": {"Ni–Ni": 2.37, "Mn–Ni": 2.79, "Sc–Ni": 2.79}, "neighbours": {"Sc": "12 Ni at 2.79 Å and 4 Mn at 2.91 Å", "Mn": "12 Ni at 2.79 Å and 4 Sc at 2.91 Å", "Ni": "6 Ni (3 at 2.37 and 3 at 2.39 Å), 3 Mn at 2.79 Å and 3 Sc at 2.79 Å [icosahedron]"}, "lowest_mixture_of_other_formulas": [{"formula": "Sc3MnNi8", "space_group": "R3m", "share_of_atoms": 0.667, "formation_energy_eV_per_atom": -0.433, "structure_is_from": "Alexandria"}, {"formula": "MnNi3", "space_group": "Pm-3m", "share_of_atoms": 0.222, "formation_energy_eV_per_atom": -0.203, "structure_is_from": "the Materials Project"}, {"formula": "MnNi", "space_group": "Pm-3m", "share_of_atoms": 0.111, "formation_energy_eV_per_atom": -0.292, "structure_is_from": "the Materials Project"}], "energy_above_that_mixture_meV_per_atom": -12}, "notes_on_the_results": {"notes": ["The relaxed crystal is itself among the listed phases, one from Alexandria."]}, "run_times": {"relaxation_and_ground_state": ["The learned potential PET-OMat, first guess at the structure, which DFT may not use (6 atoms): 9 s on 4 vCPUs (AMD EPYC).", "r²SCAN single point, 6 runs (spin-polarised): from 7 s (6 atoms, 5×5×5 k-mesh) to 22 s (12 atoms, 216 k-points, light settings) on 4 vCPUs (AMD EPYC), summing to 79 s.", "r²SCAN single point, 4 runs (spin-polarised): from 16 s (24 atoms, 128 k-points, light settings) to 47 s (24 atoms, 392 k-points) on 16 vCPUs (AMD EPYC), summing to 1.8 min.", "r²SCAN relaxation (6 atoms, 8×8×8 k-mesh, spin-polarised, 4 steps): 14 s on 4 vCPUs (AMD EPYC).", "r²SCAN relaxation, 2 runs (spin-polarised): 19 s (12 atoms, 256 k-points, 4 steps) and 39 s (24 atoms, 128 k-points, 5 steps) on 16 vCPUs (AMD EPYC).", "r²SCAN single point (6 atoms, 432 k-points, spin-polarised, light settings): 21 s on 4 vCPUs (AMD EPYC).", "r²SCAN single point with band energies (6 atoms, 11×11×11 k-mesh, bands at 108 k-points, spin-polarised): 26 s on 4 vCPUs (AMD EPYC).", "Together these used 54 vCPU-minutes."]}}